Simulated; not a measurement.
{"formula": "C4N4S3", "space_group": "Pbcn", "property": "spin–orbit splittings at the band edges", "method": {"name": "r²SCAN with spin–orbit coupling", "program": "dft", "known_error": "In our tests on 11 semiconductors with no atom heavier than tellurium, r²SCAN's split-off energies were typically 5% under the measured ones (in Carrier and Wei, arXiv:cond-mat/0403409), while its gaps are usually too narrow, and its spin splittings have had only one test against measurement (Sakano et al., arXiv:1205.3005)."}, "notes": ["The bands, and so the gap, were made self-consistent with spin–orbit coupling, with no atom moved.", "The crystal has an inversion, which with time reversal keeps every level twofold, so no band's spins are split.", "Coordinates of k are in the reciprocal axes of the conventional cell.", "The remaining notes are on the crystal's structure and ground state.", "In a crystal of molecules, the gap in r²SCAN+rVV10 was typically 35 to 45% narrower than by G₀W₀ in our tests."], "values": {"r²SCAN_gap_without_the_coupling_eV": 2.97, "r²SCAN_gap_with_the_coupling_eV": 2.97, "valence_top_at": "near k = (0.21, 0.17, 0.17)", "conduction_bottom_at": "near k = (0, 0, 0.29)", "valence_spin_splitting_meV": 0, "valence_spin_splitting_coefficient_α_eV_Å": 0, "conduction_spin_splitting_meV": 0, "conduction_spin_splitting_coefficient_α_eV_Å": 0}, "structure": {"cell": {"a": 3.774, "b": 16.702, "c": 10.761}, "sites": [["C", "8d", 0.0888, 0.086, 0.193], ["C", "8d", 0.1835, 0.0105, 0.1425], ["N", "8d", 0.164, 0.2482, 0.1389], ["N", "8d", 0.231, 0.4493, 0.1017], ["S", "4c", 0, 0.2959, 0.25], ["S", "8d", 0.2355, 0.1593, 0.0935]], "relaxed_in": "r²SCAN+rVV10", "starting_structure": "a measured one from the Crystallography Open Database"}, "ground_state": {"method": "r²SCAN+rVV10", "program": "dft", "energy_above_hull_meV_per_atom": 564, "magnetic_order": "none"}, "notes_on_the_results": {"notes": ["Without the coupling, neither edge is a threefold level that lies clear of the other bands, so no split-off energy is given.", "The remaining notes are on the crystal's structure and ground state.", "Its volume ends 5% smaller than in the measured structure from which it began. The calculation leaves out thermal and zero-point expansion."]}, "run_times": {"this_property": ["r²SCAN single point (44 atoms, 16 k-points): 33 s on 4 vCPUs (Intel Xeon).", "r²SCAN single point (44 atoms, 60 k-points): 8 s on 16 vCPUs (AMD EPYC).", "r²SCAN single point with band energies, 3 runs (44 atoms, 16 k-points): from 13 s (bands at 15 k-points) to 20 s (bands at 47 k-points) on 16 vCPUs, summing to 49 s.", "r²SCAN+SOC single point with band energies (44 atoms, 16 k-points, with a search for the band edges over many further k-points): 20 s on 16 vCPUs (AMD EPYC).", "Together these used 23 vCPU-minutes."]}}